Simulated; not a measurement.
{"formula": "ScZrAl2", "space_group": "Cmmm", "property": "plasma frequency and Fermi velocity", "method": {"name": "r²SCAN", "program": "The DFT code and BoltzTraP2 26.3.1", "known_error": "In our tests on 28 metals, its plasma frequencies missed the measured ones by 13% in the median and were mostly too high, most of all in the magnets Fe and FeSn, at 1.7 and 2.6 times the measured."}, "notes": ["BoltzTraP2 interpolated the bands from 570 irreducible k-points. The sums over the Fermi surface are at 300 K, without spin–orbit coupling. The plasma frequency is Drude's, unscreened. All electrons are taken to have one mean free path λ, which isn't calculated. Correlations that make electrons heavier are left out.", "These are the figures of the magnetic order that is given, and can change much with that order."], "caution": "The crystal's structure or ground state is in some doubt; see the notes after the results.", "values": {"plasma_frequency_eV": 3.85, "rms_fermi_velocity_1e5_m_per_s": 4.16, "resistivity_times_mean_free_path_1e-16_ohm_m2": 14.8, "lowest_plasma_frequency_eV": 3.73, "highest_plasma_frequency_eV": 4.04, "resistivity_times_mean_free_path_along_best_axis_1e-16_ohm_m2": 14.3, "resistivity_times_mean_free_path_along_worst_axis_1e-16_ohm_m2": 15.7}, "structure": {"cell": {"a": 6.099, "b": 8.356, "c": 3.025}, "sites": [["Sc", "2a", 0, 0, 0], ["Zr", "2b", 0.5, 0, 0], ["Al", "4f", 0.25, 0.25, 0.5]], "relaxed_in": "r²SCAN", "starting_structure": "a calculated one from the Alexandria database"}, "ground_state": {"method": "r²SCAN", "program": "dft", "energy_above_hull_meV_per_atom": 44, "magnetic_order": "antiferromagnetic"}, "notes_on_the_results": {"notes": ["The plasma frequency is 4.04 eV along a, 3.77 along c and 3.73 along b, with a root mean square of 3.85. On their own k-mesh, these sums have 0.63 states per eV and atom at the Fermi level.", "The resistivity times λ is 14.3 × 10⁻¹⁶ Ω m² along c, 14.4 along a and 15.7 along b, with a harmonic mean of 14.8.", "The remaining notes are on the crystal's structure and ground state.", "DFT often gives a metal weak moments that the real one lacks, so this one's may not be real."]}, "run_times": {"this_property": ["r²SCAN single point with band energies, 5 runs (8 atoms, 1,344 k-points, spin-polarised): from 23 s (bands at 90 k-points) to 45 s (bands at 570 k-points) on 16 vCPUs, summing to 2.6 min.", "BoltzTraP2, band interpolation and Boltzmann transport, 3 runs (8 atoms): from 5 s (14 bands, 90 irreducible k-points) to 10 s (16 bands, 570 irreducible k-points) on 4 vCPUs (AMD EPYC), summing to 22 s.", "Together these used 43 vCPU-minutes."]}}